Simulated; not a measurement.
{"formula": "Ba4SrGaAl5", "space_group": "P-6m2", "property": "Bader charges", "method": {"name": "r²SCAN, with Bader's analysis of the density", "program": "our DFT code", "known_error": "In our tests on over 100 crystals, our DFT code's and VASP's mean charges of an element differed by 0.01 e in the median, and by about 0.3 e at most, in perchlorates, where our DFT code's match a calculation with all the electrons."}, "notes": ["Sites are numbered by element in the order of the structure's list, and are given only where an element's atoms differ by 0.05 e or more.", "A Bader charge is not an oxidation state: in a salt it's usually smaller, and in an alloy it also counts how the atoms share the space.", "Our own script averages the atoms' charges, and gives any maximum of the density on a bond between two like atoms of a non-metal or metalloid to those atoms."], "caution": "Some of these results are doubtful; see the notes after them.", "values": {"mean_charges_e": null}, "structure": {"cell": {"a": 6.036, "c": 10.93}, "sites": [["Ba", "2g", 0, 0, 0.3199], ["Ba", "2h", "1/3", "2/3", 0.1978], ["Sr", "1e", "2/3", "1/3", 0], ["Ga", "1a", 0, 0, 0], ["Al", "2i", "2/3", "1/3", 0.3201], ["Al", "3k", 0.4888, 0.5112, 0.5]], "relaxed_in": "r²SCAN", "starting_structure": "a calculated one from the Open Quantum Materials Database"}, "ground_state": {"method": "r²SCAN", "program": "our DFT code", "energy_above_hull_meV_per_atom": 20, "magnetic_order": "antiferromagnetic"}, "notes_on_the_results": {"notes": ["A run for this analysis departs from the ground state's: a moment differs by 0.25 μB. So one of the two isn't converged, or they are in different states. For that reason its figures, which follow, don't count as the crystal's values.", "Bader charges, in e, as each element's mean: Ba +1.02, Sr +1.25, Ga −2.04 and Al −0.66.", "Where an element's atoms differ, their charges by site are: Al1 −0.90 and Al2 −0.50.", "The atoms' regions have mean volumes, in Å³, of: Ba 30.8, Sr 24.6, Ga 56.0 and Al 28.2.", "The remaining notes are on the crystal's structure and ground state.", "Only some starts reach its moments, and DFT often gives such a metal moments that the real one lacks, so this one's may not be real."]}, "run_times": {"this_property": ["Our DFT code, r²SCAN single point with Bader charges, 2 runs (22 atoms, 256 k-points, spin-polarised): 3.7 to 4.1 min each on 16 vCPUs (AMD EPYC)."]}}